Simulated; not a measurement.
{"material": "Nb₃Pt on InAlP₂(110)", "family": "metallic compounds on III–V and II–VI semiconductors", "design": {"semiconductor": "InAlP2", "face": "(110)", "contact": "Nb3Pt"}, "name": "Nb₃Pt on InAlP₂(110)", "semiconductor": "InAlP2", "semiconductor_face": "(110)", "contact": "Nb3Pt", "contact_structure": "relaxed from COD 1538015", "contact_space_group": "Pm-3n", "spin": "none, so any magnetic order is left out", "terminating_element": null, "segregated_element": null, "method": "Periodic cells of alternating semiconductor and contact, each with two interfaces and its own orientation of the contact, which takes the strain. The learned potential PET-MAD chose each cell's endings and arrangement. Our DFT code then relaxed all but the semiconductor's middle in r²SCAN (PAW, 480 eV). A barrier joins r²SCAN's Fermi level to the bulk's HSE06 band edges through the electrostatic potential in that middle, with spin–orbit coupling in the valence edge. It and the interface energy are means of the cell's two interfaces. The interface energy is against the bulk semiconductor and the strained contact, whose strain energy is the learned potential's, at the chemical potentials given, which are in the middle of any range that is left free, and against the pure element for any added atoms. That with no reservoir has each cell at the potentials that favour it least, of those that the two crystals allow with the difference between the two mixed elements held as given. A relaxation has settled once its forces are under 0.12 eV/Å and the next step promises under 0.03 eV, or once they are under 0.35 eV/Å and two steps have gained under 0.03 eV.", "check_against_measurements": {"summary": "This method failed its comparison with measurements on such contacts. Against 47 published barriers of cleanly laid contacts on III–V crystals, nearly all pure metals and two on an antimony-covered face, it was 0.30 eV off (root mean square), and 0.19 eV too low on average. The difference between two contacts on one crystal was 0.22 eV off, which is worse than the 0.17 eV of predicting none, though the difference between two semiconductors under one metal did beat that. These compounds, the ordered alloys and interface energies are unchecked. So these values are this method's, and aren't known to be a real contact's.", "properties": {}}, "notes": ["every interface is clean and at 0 K; the search lets the outer 3 to 4 Å of each crystal mix, which for a reactive metal can take up most or all of the contact, as that may be only 11 Å thick", "the search is short and can miss the lowest arrangement, and the barriers have no image lowering or band bending", "the k-mesh is shifted to leave out the zone's centre, so states at a band's very edge aren't sampled; a negative barrier means that the Fermi level lies in the band, and its size is rough", "VASP supplied the band edges' small steps from the k-mesh to the true extrema, and the spin–orbit shift", "the two mixed elements' chemical potentials differ as the energies of formation of InP and AlP do, or as nearly as the contact allows", "InAlP₂ is an ordered crystal, which stands for the alloy with equal parts"], "caution": "Some of these results are doubtful; see the notes after them.", "electron_barrier_eV": 0.98, "hole_barrier_eV": 1.25, "hse06_band_gap_eV": 2.23, "interface_energy_J_per_m2": 0.61, "interface_energy_with_no_reservoir_J_per_m2": 0.9, "values_are": "means over the cells", "cells_without_a_result": 0, "barrier_standard_error_eV": 0.14, "barrier_standard_error_is": "from the 0.14 eV by which such a contact's cells usually scatter", "chemical_potentials_against_the_elements_eV": {"In": -0.36, "Al": -1.1, "P": -0.36, "Nb": -0.3, "Pt": -0.91}, "cells": [{"contact_face": "(110)", "contact_strains_percent": [-4.7, -5.0], "area_angstrom2": 68.5, "formula": "Al18In17Nb37P41Pt12", "electron_barrier_eV": 0.98, "hole_barrier_eV": 1.25, "interface_energy_J_per_m2": 0.61, "rough_electron_barriers_at_the_semiconductors_upper_and_lower_faces_from_the_field_in_its_middle_eV": [0.86, 1.11], "k_mesh": [4, 4, 1], "largest_force_eV_per_angstrom": 0.082, "relaxation_settled": true, "thickest_mixed_layer_angstrom": 1.9, "contact_atoms": 49, "contact_atoms_over_3.6_angstrom_from_the_semiconductors": 20, "structure_from_the_learned_potential": {"lattice_angstrom": [[4.012, 5.692, 0.0], [-8.024, 5.692, 0.0], [0.962, -2.506, 36.303]], "species": ["Pt", "Pt", "Pt", "Pt", "Nb", "Nb", "P", "Nb", "P", "Nb", "Nb", "Nb", "Nb", "Nb", "Nb", "P", "In", "P", "P", "Al", "P", "Al", "Al", "In", "In", "In", "P", "P", "P", "Al", "P", "Al", "P", "Al", "P", "In", "In", "In", "P", "P", "P", "Al", "P", "Al", "P", "Al", "P", "In", "In", "In", "P", "P", "P", "Al", "P", "Al", "P", "Al", "P", "In", "In", "In", "P", "P", "P", "Al", "P", "Al", "P", "Al", "P", "P", "P", "P", "In", "In", "In", "Al", "Al", "Al", "P", "P", "P", "P", "P", "P", "In", "Nb", "Nb", "Nb", "P", "Nb", "P", "Pt", "Pt", "Pt", "Pt", "Nb", "Nb", "Nb", "Nb", "Nb", "Nb", "Nb", "Nb", "Nb", "Nb", "Nb", "Nb", "Pt", "Pt", "Pt", "Pt", "Nb", "Nb", "Nb", "Nb", "Nb", "Nb", "Nb", "Nb", "Nb", "Nb", "Nb", "Nb"], "cartesian_positions_angstrom": [[-0.675, 1.727, -14.786], [-4.724, 4.522, -14.681], [-4.786, 8.737, -14.686], [-0.827, 5.85, -14.613], [-6.24, 6.709, -13.716], [-2.155, 3.674, -13.665], [-2.825, 9.384, -13.51], [0.851, 3.891, -13.485], [1.166, 6.636, -13.44], [-3.313, 6.477, -13.25], [3.317, 5.318, -12.888], [-0.767, 8.099, -12.71], [-4.752, 8.272, -11.728], [-0.969, 5.27, -11.657], [-5.798, 5.091, -11.684], [-3.421, 4.32, -11.617], [-0.451, 2.22, -11.457], [1.621, 4.442, -11.139], [-2.308, 7.442, -10.706], [-4.166, 11.113, -10.164], [-5.868, 6.892, -9.918], [-3.746, 5.759, -9.758], [0.763, 6.114, -9.622], [-2.014, 2.597, -8.277], [-1.992, 8.527, -8.176], [1.938, 2.884, -7.969], [-4.046, 10.086, -8.026], [-0.076, 4.426, -8.044], [-3.901, 4.311, -7.918], [-4.012, 5.692, -6.018], [-2.006, 6.986, -6.018], [-8.024, 5.692, -6.018], [-6.018, 6.986, -6.018], [0.0, 5.692, -6.018], [2.006, 6.986, -6.018], [-2.006, 8.538, -4.012], [2.006, 2.846, -4.012], [-2.006, 2.846, -4.012], [-4.012, 4.398, -4.012], [-4.012, 10.09, -4.012], [0.0, 4.398, -4.012], [-4.012, 5.692, -2.006], [-2.006, 6.986, -2.006], [-8.024, 5.692, -2.006], [-6.018, 6.986, -2.006], [0.0, 5.692, -2.006], [2.006, 6.986, -2.006], [-2.006, 8.538, 0.0], [2.006, 2.846, 0.0], [-2.006, 2.846, 0.0], [-4.012, 4.398, 0.0], [-4.012, 10.09, 0.0], [0.0, 4.398, 0.0], [-4.012, 5.692, 2.006], [-2.006, 6.986, 2.006], [-8.024, 5.692, 2.006], [-6.018, 6.986, 2.006], [0.0, 5.692, 2.006], [2.006, 6.986, 2.006], [-2.006, 8.538, 4.012], [2.006, 2.846, 4.012], [-2.006, 2.846, 4.012], [-4.012, 4.398, 4.012], [-4.012, 10.09, 4.012], [0.0, 4.398, 4.012], [-4.012, 5.692, 6.018], [-2.006, 6.986, 6.018], [-8.024, 5.692, 6.018], [-6.018, 6.986, 6.018], [0.0, 5.692, 6.018], [2.006, 6.986, 6.018], [-4.028, 4.298, 7.88], [-3.999, 10.044, 7.999], [-0.031, 4.412, 8.022], [-6.04, 8.561, 8.033], [-1.999, 2.827, 8.042], [-2.017, 8.405, 8.208], [-4.143, 5.685, 9.763], [-3.998, 11.425, 9.926], [-0.06, 5.708, 10.009], [-6.04, 7.05, 10.03], [1.945, 6.978, 10.154], [-2.138, 6.834, 10.501], [-4.795, 3.975, 11.182], [0.254, 3.915, 11.641], [-4.179, 9.792, 11.673], [-2.5, 3.084, 12.078], [-5.771, 8.008, 12.376], [1.896, 5.593, 12.552], [-2.347, 8.462, 12.702], [-5.303, 5.371, 12.781], [-1.182, 5.68, 12.871], [0.042, 1.261, 12.936], [-3.655, 6.358, 14.018], [0.292, 3.533, 14.031], [-3.911, 10.382, 14.03], [0.197, 7.59, 14.095], [-6.302, 6.918, 14.894], [-2.269, 4.183, 14.942], [-1.368, 1.27, 14.957], [-5.289, 4.05, 14.965], [-3.774, 8.377, 15.853], [2.226, 4.112, 15.874], [-1.77, 6.962, 15.911], [0.21, 5.507, 15.92], [-7.305, 5.532, 16.793], [-3.261, 2.724, 16.886], [-4.288, 5.533, 16.828], [-0.284, 2.702, 16.807], [-1.78, 9.112, 17.815], [2.24, 6.262, 17.823], [-5.792, 7.667, 17.764], [-1.782, 4.827, 17.85], [-4.301, 9.805, 18.74], [-0.284, 6.954, 18.797], [-3.295, 6.961, 18.776], [0.714, 4.093, 18.786], [-5.776, 5.569, 19.741], [-1.793, 2.672, 19.838], [-3.778, 4.129, 19.757], [0.251, 1.305, 19.705], [-5.301, 8.406, 20.645], [-1.287, 5.462, 20.705], [-2.264, 8.381, 20.593], [1.684, 5.549, 20.647]]}, "structure_relaxed_in_r2scan": {"lattice_angstrom": [[4.012, 5.692, 0.0], [-8.024, 5.692, 0.0], [0.879, -2.421, 36.27]], "species": ["Pt", "Pt", "Pt", "Pt", "Nb", "Nb", "P", "Nb", "P", "Nb", "Nb", "Nb", "Nb", "Nb", "Nb", "P", "In", "P", "P", "Al", "P", "Al", "Al", "In", "In", "In", "P", "P", "P", "Al", "P", "Al", "P", "Al", "P", "In", "In", "In", "P", "P", "P", "Al", "P", "Al", "P", "Al", "P", "In", "In", "In", "P", "P", "P", "Al", "P", "Al", "P", "Al", "P", "In", "In", "In", "P", "P", "P", "Al", "P", "Al", "P", "Al", "P", "P", "P", "P", "In", "In", "In", "Al", "Al", "Al", "P", "P", "P", "P", "P", "P", "In", "Nb", "Nb", "Nb", "P", "Nb", "P", "Pt", "Pt", "Pt", "Pt", "Nb", "Nb", "Nb", "Nb", "Nb", "Nb", "Nb", "Nb", "Nb", "Nb", "Nb", "Nb", "Pt", "Pt", "Pt", "Pt", "Nb", "Nb", "Nb", "Nb", "Nb", "Nb", "Nb", "Nb", "Nb", "Nb", "Nb", "Nb"], "cartesian_positions_angstrom": [[-0.578, 1.652, -14.688], [-4.647, 4.451, -14.59], [-4.658, 8.692, -14.739], [-0.69, 5.817, -14.487], [-6.112, 6.705, -13.763], [-2.098, 3.654, -13.607], [-2.767, 9.095, -13.29], [0.934, 3.842, -13.45], [1.369, 6.639, -13.405], [-3.184, 6.488, -13.144], [3.411, 5.161, -12.842], [-0.604, 7.93, -12.527], [-4.773, 8.15, -11.669], [-0.911, 5.11, -11.515], [-5.719, 5.085, -11.758], [-3.346, 4.216, -11.507], [-0.215, 2.08, -11.542], [1.721, 4.442, -11.103], [-2.254, 7.376, -10.561], [-4.087, 11.083, -10.129], [-5.957, 6.788, -9.853], [-3.767, 5.745, -9.769], [0.828, 6.232, -9.718], [-2.054, 2.619, -8.259], [-2.01, 8.541, -8.127], [1.898, 2.898, -7.98], [-4.061, 10.066, -7.999], [-0.1, 4.479, -8.142], [-3.94, 4.329, -7.907], [-4.012, 5.692, -6.018], [-2.006, 6.986, -6.018], [-8.024, 5.692, -6.018], [-6.018, 6.986, -6.018], [0.0, 5.692, -6.018], [2.006, 6.986, -6.018], [-2.006, 8.538, -4.012], [2.006, 2.846, -4.012], [-2.006, 2.846, -4.012], [-4.012, 4.398, -4.012], [-4.012, 10.09, -4.012], [0.0, 4.398, -4.012], [-4.012, 5.692, -2.006], [-2.006, 6.986, -2.006], [-8.024, 5.692, -2.006], [-6.018, 6.986, -2.006], [0.0, 5.692, -2.006], [2.006, 6.986, -2.006], [-2.006, 8.538, 0.0], [2.006, 2.846, 0.0], [-2.006, 2.846, 0.0], [-4.012, 4.398, 0.0], [-4.012, 10.09, 0.0], [0.0, 4.398, 0.0], [-4.012, 5.692, 2.006], [-2.006, 6.986, 2.006], [-8.024, 5.692, 2.006], [-6.018, 6.986, 2.006], [0.0, 5.692, 2.006], [2.006, 6.986, 2.006], [-2.006, 8.538, 4.012], [2.006, 2.846, 4.012], [-2.006, 2.846, 4.012], [-4.012, 4.398, 4.012], [-4.012, 10.09, 4.012], [0.0, 4.398, 4.012], [-4.012, 5.692, 6.018], [-2.006, 6.986, 6.018], [-8.024, 5.692, 6.018], [-6.018, 6.986, 6.018], [0.0, 5.692, 6.018], [2.006, 6.986, 6.018], [-4.028, 4.297, 7.882], [-4.01, 10.062, 8.012], [-0.035, 4.413, 8.012], [-6.047, 8.567, 8.024], [-1.999, 2.822, 8.05], [-2.031, 8.424, 8.193], [-4.138, 5.7, 9.756], [-4.021, 11.413, 9.971], [-0.043, 5.702, 9.995], [-6.058, 7.04, 10.009], [1.931, 7.005, 10.17], [-2.119, 6.832, 10.455], [-4.906, 4.012, 11.133], [0.316, 3.967, 11.666], [-4.19, 9.766, 11.687], [-2.62, 3.166, 12.073], [-5.769, 7.976, 12.365], [1.917, 5.676, 12.641], [-2.347, 8.4, 12.732], [-5.247, 5.426, 12.765], [-1.136, 5.653, 12.852], [0.066, 1.285, 12.962], [-3.613, 6.376, 14.024], [0.308, 3.523, 14.077], [-3.862, 10.376, 14.022], [0.202, 7.602, 14.148], [-6.26, 6.939, 14.917], [-2.24, 4.193, 14.917], [-1.339, 1.254, 14.987], [-5.3, 4.085, 14.932], [-3.765, 8.388, 15.859], [2.262, 4.152, 15.898], [-1.757, 6.985, 15.93], [0.23, 5.534, 15.94], [-7.307, 5.562, 16.842], [-3.24, 2.757, 16.933], [-4.26, 5.528, 16.857], [-0.274, 2.718, 16.856], [-1.782, 9.134, 17.801], [2.238, 6.296, 17.869], [-5.783, 7.667, 17.778], [-1.762, 4.843, 17.847], [-4.274, 9.838, 18.787], [-0.283, 6.998, 18.794], [-3.277, 6.993, 18.739], [0.738, 4.122, 18.781], [-5.783, 5.564, 19.751], [-1.76, 2.721, 19.906], [-3.785, 4.107, 19.762], [0.257, 1.331, 19.779], [-5.311, 8.417, 20.634], [-1.244, 5.48, 20.712], [-2.274, 8.376, 20.653], [1.714, 5.583, 20.672]]}}], "notes_on_the_results": {"notes": ["in cell 1 the two interfaces together are rich in the semiconductor's anions, as the search could choose among a face's endings and add atoms; a real contact with fewer to draw on could have another barrier", "in its cell the two crystals have mixed, so the interface isn't abrupt: the barrier there is that of the mixed layer found, and not of the contact's own crystal and face, and the interface energy includes the heat of that reaction, as far as this thin cell and short search let it go", "the search could add or remove atoms at the chemical potentials given, as if from a reservoir, and the interface energy includes what that gained; had the two crystals been their only source, with pure elements left over or the alloy's proportions shifted, the same cells would give 0.90 J/m², or less if those elements reacted in turn"]}, "run_times": ["structure search with the learned potential PET-MAD (125 atoms): 982 s on 16 vCPUs (AMD EPYC).", "r²SCAN relaxation in our DFT code (125 atoms): 455 s on 16 vCPUs (Intel Xeon).", "r²SCAN single point in our DFT code (125 atoms): 435 s on 16 vCPUs (AMD EPYC)."]}